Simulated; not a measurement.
{"formula": "Ca2LaSi4", "space_group": "Immm", "property": "optical response and colour of a metal", "method": {"name": "r²SCAN", "program": "dft", "known_error": "In our tests on 21 metals, its reflectance near 633 nm missed the measured one by 4 percentage points in the median, but by 19 to 28 in copper, TiN and AuAl₂, and in an earlier test by 38 in VN."}, "notes": ["The spectrum is that of independent particles, without local fields or spin–orbit coupling. The free electrons' damping isn't calculated, but taken as 0.1 eV. The transitions between bands are smeared by 0.1 eV, and their lifetimes, which would smooth peaks and dips, are left out.", "A reflectance is a flat surface's at normal incidence, and the colour is that of its mirror reflection in daylight. They and ε are means over polarisations. The film is free-standing and has that mean ε, and the sunlight is AM1.5G. The sphere is far smaller than the wavelength, and a value for a range is a mean over photon energy. The dip is the lowest clear local minimum from 390 to 750 nm, and its place is only rough.", "r²SCAN misplaces the f levels of La, so the transitions from or to them are unreliable.", "The lowest plasmon is taken as the first energy at which ε₁ rises through zero with an ε₂ under 2, or under 5 if that zero is sharp. The strongest peak of energy loss can lie far higher. Over 8 eV ε₁ often grazes zero, so the plasmon can be many eV wide, and another zero could have counted. Its energy hasn't been tested against measurement."], "structure": {"cell": {"a": 3.916, "b": 4.528, "c": 17.909}, "sites": [["Ca", "4i", 0, 0, 0.1835], ["La", "2b", 0, 0.5, 0.5], ["Si", "4i", 0, 0, 0.3565], ["Si", "4j", 0.5, 0, 0.4331]], "relaxed_in": "r²SCAN", "starting_structure": "a calculated one from the Alexandria database"}, "values": {"unscreened_plasma_energy_of_free_electrons_eV": 3.45, "least_unscreened_plasma_energy_over_polarisations_eV": 2.71, "polarisation_of_plasmon_and_onset": "along a", "lowest_plasmon_eV": 13.61, "interband_onset_eV": null, "reflectance_percent": {"450 nm": 41, "550 nm": 33, "633 nm": 37, "650 nm": 39}, "permittivity_at_633_nm": {"ε1": 2.0, "ε2": 9.6}, "dip_in_reflectance": {"wavelength_nm": 540, "reflectance_percent": 32}, "interband_ε2": {"0.5 eV": 27, "0.75 eV": 28, "1 eV": 27, "1.25 eV": 19, "1.5 eV": 12, "2 eV": 9.0, "3 eV": 13, "5 eV": 7.2}, "colour_CIELAB": {"L*": 65, "a*": 6, "b*": -7, "C*": 9}, "sunlight_absorbed_by_an_opaque_piece_percent": 52, "daylight_through_a_10_nm_film_percent": 44, "width_of_hyperbolic_range_eV": 0.0, "absorption_of_a_small_sphere_in_water_um2_per_um3": {"400 to 700 nm": 14, "700 to 1350 nm": 9.1}, "mean_interband_ε2_from_800_to_2500_nm": 23}, "ground_state": {"method": "r²SCAN", "program": "dft", "energy_above_hull_meV_per_atom": 3, "magnetic_order": "none"}, "notes_on_the_results": {"notes": ["The free electrons' plasma energy is 3.45 eV (4.5 along a, 2.9 along b and 2.7 along c). The plasmon is given for light polarised along a, where the crystal conducts best. That polarisation's ε₁ first rises through zero at 1.87 eV, but with an ε₂ of 8.6 that is too damped to count as a plasmon. The lowest zero that is sharp, or has little loss, is the plasmon at 13.61 eV.", "Up to 8 eV, the mean ε₂ of the transitions between bands has a local peak of 16 at 3.4 eV. For light polarised along a, the ε₂ of the transitions between bands is already over 1 at 0.3 eV, the lowest energy that is looked at, so no onset is given. A clear window, in which it stays under 1 just above the plasmon, is looked for only where the plasmon lies under 5 eV.", "At 633 nm, by axis, ε is 1.5 + 8.1i along a, 2.4 + 7.7i along b and 2.1 + 13i along c. Depending on the polarisation, it reflects 35% along a, 33% along b and 44% along c, a contrast of 11 points.", "Between 0.5 and 5 eV, a small sphere of it in water absorbs with its most prominent peak at 1.96 eV, where its cross-section for each volume is 16 μm² per μm³ and ε is 1.5 + 8.1i for the polarisation that absorbs most. By 5 eV that cross-section has risen further, to 74. The sphere's plasmon needs ε₁ near −3.5 and a small ε₂.", "From 3.39 eV to 4.62 eV, ε₁ is negative for one polarisation and positive for another, and that is the widest of several such stretches. But to count as hyperbolic it has to be larger in size than ε₂ in both, and no such range is 0.05 eV wide. Within that stretch it comes nearest at 3.90 eV, where ε is −6.4 + 15i along a, 4.7 + 11i along b and −2.4 + 14i along c."]}, "run_times": {"this_property": ["r²SCAN single point with independent-particle optics (7 atoms, 400 k-points, 93 bands, k·p interpolation between the k-points): 84 s on 4 vCPUs (AMD EPYC)."]}}